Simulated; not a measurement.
{"formula": "Sc2Ni5B4", "space_group": "C2", "property": "electric field gradients and quadrupole couplings", "method": {"name": "r²SCAN", "program": "our DFT code", "known_error": "In our tests on 74 crystals, 83 quadrupole couplings of various elements lay typically 10% from the measured ones, and within 25% four times in five, though small ones can be far off."}, "notes": ["The gradients are for atoms at rest. Vzz is the tensor's principal value of largest size. A coupling is the size of eQVzz/h, for the isotope's tabulated quadrupole moment Q (Stone, IAEA, INDC(NDS)-0833, 2021). A site's number counts its element's sites in the structure's order."], "caution": "Some of these results are doubtful; see the notes after them.", "structure": {"cell": {"a": 4.803, "b": 10.965, "c": 4.949, "beta": 118.46}, "sites": [["Sc", "2a", 0, 0, 0], ["Sc", "2a", 0, 0.298, 0], ["Ni", "2a", 0, 0.6849, 0], ["Ni", "2b", 0, 0.1619, 0.5], ["Ni", "2b", 0, 0.3967, 0.5], ["Ni", "2b", 0, 0.6179, 0.5], ["Ni", "2b", 0, 0.9376, 0.5], ["B", "4c", 0.0949, 0.515, 0.2017], ["B", "4c", 0.1229, 0.78, 0.3889]], "relaxed_in": "r²SCAN", "starting_structure": "a calculated one from the Alexandria database"}, "values": {"sites": {"Sc1": {"Vzz_1e21_V_per_m2": 5.37, "asymmetry": 0.1, "isotope": "45Sc", "quadrupole_coupling_size_MHz": 28.6, "highest_NQR_line_MHz": 6.11}, "Sc2": {"Vzz_1e21_V_per_m2": -0.9, "asymmetry": 0.0, "isotope": "45Sc", "quadrupole_coupling_size_MHz": 4.76, "highest_NQR_line_MHz": 1.02}, "Ni1": {"Vzz_1e21_V_per_m2": -2.65, "asymmetry": 0.92, "isotope": "61Ni", "quadrupole_coupling_size_MHz": 10.4, "highest_NQR_line_MHz": 5.89}, "Ni2": {"Vzz_1e21_V_per_m2": 0.92, "asymmetry": 0.12, "isotope": "61Ni", "quadrupole_coupling_size_MHz": 3.6, "highest_NQR_line_MHz": 1.8}, "Ni3": {"Vzz_1e21_V_per_m2": 2.94, "asymmetry": 0.87, "isotope": "61Ni", "quadrupole_coupling_size_MHz": 11.5, "highest_NQR_line_MHz": 6.44}, "Ni4": {"Vzz_1e21_V_per_m2": 3.24, "asymmetry": 0.2, "isotope": "61Ni", "quadrupole_coupling_size_MHz": 12.7, "highest_NQR_line_MHz": 6.39}, "Ni5": {"Vzz_1e21_V_per_m2": 2.78, "asymmetry": 0.79, "isotope": "61Ni", "quadrupole_coupling_size_MHz": 10.9, "highest_NQR_line_MHz": 5.98}, "B1": {"Vzz_1e21_V_per_m2": 0.45, "asymmetry": 0.89, "Vzz_axis": "at 85° to its shortest bond (to B)", "isotope": "11B", "quadrupole_coupling_size_MHz": 0.444, "highest_NQR_line_MHz": 0.25}, "B2": {"Vzz_1e21_V_per_m2": -0.56, "asymmetry": 0.74, "Vzz_axis": "at 77° to its shortest bond (to B)", "isotope": "11B", "quadrupole_coupling_size_MHz": 0.554, "highest_NQR_line_MHz": 0.301}}}, "ground_state": {"method": "r²SCAN", "program": "our DFT code", "energy_above_hull_meV_per_atom": 58, "magnetic_order": "none"}, "notes_on_the_results": {"notes": ["By Löwdin's projections, B1's p orbital along the axis of Vzz holds 0.96 electrons, and the two across it 0.97 each on average; B2's p orbital along the axis of Vzz holds 0.99 electrons, and the two across it 0.94 each on average. These counts move charge from anions to cations, so they compare only between sites with like neighbours, and to about 0.03 electron. In our tests an imbalance of under 0.2 electron followed the gradient poorly.", "The gradient at Ni1, Ni2, Ni3, Ni4 and Ni5 is less sure than the known error says. In our repeats of gradients over 0.3 × 10²¹ V/m² that passed our other checks, our DFT code's and VASP's sizes differed by over a quarter at 17 of 48 sites of Ni and 12 of 44 of Ir, against 4% of all others.", "At Sc1, Sc2, Ni1, Ni2, Ni3, Ni4 and Ni5, a coarser mesh of k-points may change the gradient by up to a quarter, or by 0.04 × 10²¹ V/m² where it is small.", "Where the asymmetry is near 1, Vzz's sign and axis say little."]}, "run_times": {"this_property": ["Our DFT code, r²SCAN single point with electric field gradients, 2 runs (11 atoms): 40 s (800 k-points) and 56 s (1,911 k-points) on 16 vCPUs (AMD EPYC).", "Our DFT code, r²SCAN single point (11 atoms, 800 k-points): 39 s on 16 vCPUs (AMD EPYC).", "Together these used 36 vCPU-minutes."]}}